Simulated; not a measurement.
{"formula": "Sc2TiAl3", "space_group": "Imma", "property": "magnetic ground state among collinear orders", "method": {"name": "r²SCAN", "program": "dft", "known_error": "On metals with no moment on V to Ni or in an f shell in our tests, it told rightly whether a magnet has a net moment or is an antiferromagnet in 4 of 7, gave moments to 7 of 18 that have no magnetic order, and made weak magnets' moments several times too large. Its competing phases and elements may have used any of our builds. Put on one zero, their energies agreed within 0.13 meV per atom in nine of ten, but about one magnetic run in fifty ended in another state."}, "notes": ["The moments are spins alone, and a site's is that within a sphere whose radius is about 0.4 of its atom's shortest bond.", "A label such as Sc1 counts that element's sites, in the structure's order.", "r²SCAN can give a metal moments that are too large, or that the real one lacks, and can choose the wrong order."], "caution": "Some of these results are doubtful; see the notes after them.", "structure": {"cell": {"a": 4.769, "b": 6.383, "c": 14.336}, "sites": [["Sc", "4e", 0, 0.25, 0.1687], ["Sc", "4e", 0, 0.25, 0.4949], ["Ti", "4e", 0, 0.25, 0.8382], ["Al", "4a", 0, 0, 0], ["Al", "8h", 0, 0.0282, 0.6705]], "relaxed_in": "r²SCAN", "starting_structure": "a calculated one from the Alexandria database"}, "values": {"magnetic_order": "antiferromagnetic", "kind_of_order_is_decided_in_this_method": true, "net_moment_μB_per_formula_unit": 0.0, "site_moments_μB": {"Sc1": [0.03, -0.03], "Sc2": [0.09, -0.09], "Ti": [0.8, -0.8]}, "list_of_orders": [{"order": "the ground state's order (spins opposed in none of the Ti–Ti pairs at 3.47 Å and half at 5.63 Å)", "energy_meV_per_magnetic_atom": -13.3}, {"order": "parallel spins", "energy_meV_per_magnetic_atom": 0}, {"order": "spins opposed in none of the Ti–Ti pairs at 3.47 Å and all at 5.63 Å", "energy_meV_per_magnetic_atom": 7.2}, {"order": "spins opposed in all of the Ti–Ti pairs at 3.47 Å and half at 5.63 Å", "energy_meV_per_magnetic_atom": 10.5}]}, "ground_state": {"method": "r²SCAN", "program": "dft", "energy_above_hull_meV_per_atom": 69}, "notes_on_the_results": {"notes": ["By their coarse meshes of k-points, the list's energies can be several meV off.", "Spins are parallel out to 4.77 Å, and opposed in half of the Ti–Ti pairs at 5.63 Å and in all at 6.38 Å. The spins form (011) layers 1.0 to 4.8 Å apart, two up and two down.", "This is the lowest state found from ten collinear starts. The list's distances and energies, per Ti, are from rougher runs with fewer k-points, on the structure relaxed from parallel spins. With the two compared states relaxed and with the full k-points, this state lies 14.9 meV per Ti below parallel spins. The list leaves out further states, from +15.4 up."]}}